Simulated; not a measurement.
{"formula": "SrCa8Ir2", "space_group": "C2/m", "property": "Bader charges", "method": {"name": "r²SCAN, with Bader's analysis of an all-electron density by linearised augmented plane waves (LAPW), on the structure that was relaxed by PAW", "program": "The DFT code, after a first analysis in the DFT code", "known_error": "LAPW is used since a first analysis by PAW showed a very flat density between the atoms. There a small change of the density can create, remove or multiply the electrons outside the atoms, and the DFT code warns that even a small error or strain can change an atom's charge by over 1 e. We give no figure for LAPW's own error, and these values are for one functional, one volume and one k-mesh, and for its default basis. A larger basis can still change or remove a faint maximum."}, "notes": ["Sites are numbered by element in the order of the structure's list, and are given only where an element's atoms differ by 0.05 e or more.", "A Bader charge is not an oxidation state: in a salt it's usually smaller, and in an alloy it also counts how the atoms share the space.", "Our own script averages the atoms' charges, and gives any maximum of the density on a bond between two like atoms of a non-metal or metalloid to those atoms.", "Electrons between the atoms, as in an electride, count as an atom's unless the density has a maximum there.", "The values leave out spin–orbit coupling."], "structure": {"cell": {"a": 21.853, "b": 4.174, "c": 9.262, "beta": 115.24}, "sites": [["Sr", "2a", 0, 0, 0], ["Ca", "4i", 0.1184, 0, 0.4941], ["Ca", "4i", 0.1862, 0, 0.9363], ["Ca", "4i", 0.2894, 0, 0.7092], ["Ca", "4i", 0.4464, 0, 0.2897], ["Ir", "4i", 0.3061, 0, 0.2759]], "relaxed_in": "r²SCAN", "starting_structure": "a calculated one from the Alexandria database"}, "values": {"mean_charges_e": {"Sr": 0.63, "Ca": 0.81, "Ir": -3.33}, "charges_of_unlike_sites_e": {"Ca1": 0.95, "Ca2": 1.09, "Ca3": 1.11, "Ca4": 0.11}, "mean_basin_volumes_Å3": {"Sr": 41.3, "Ca": 26.7, "Ir": 58.7}, "electrons_outside_the_atoms_per_formula_unit": 0.49}, "ground_state": {"method": "r²SCAN", "program": "dft", "energy_above_hull_meV_per_atom": 53, "magnetic_order": null}, "notes_on_the_results": {"notes": ["The density has maxima away from the nuclei, whose 0.49 electrons per formula unit belong to no atom.", "Those maxima are faint: on the way to a nearby nucleus the density falls by at most 0.14%. The charges of a formula unit's atoms add up to the electrons outside the atoms, and so depend on them too.", "Without the faint maxima, the charge of one of Ca's sites would be about 0.16 e lower, by a rough estimate that shares each maximum equally among its nearest atoms.", "No other run in this record confirms LAPW's figures.", "The basins leave out 3% of the cell, where the density is under 0.001 electrons per bohr³ or belongs to no atom."]}, "run_times": {"this_property": ["r²SCAN single point with Bader charges (11 atoms, 240 k-points): 16 s on 16 vCPUs (AMD EPYC).", "r²SCAN all-electron LAPW single point with Bader charges (11 atoms, 240 k-points): 2.1 min on 4 vCPUs (Intel Xeon).", "Together these used 13 vCPU-minutes."]}}